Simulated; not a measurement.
{"formula": "ZnFeRhO4", "space_group": "Imma", "property": "infrared spectrum", "method": {"name": "r²SCAN+U (U = 2.5 eV on Fe), from the harmonic vibrations at Γ and the Born charges, with those charges from Berry phases, and with the electronic permittivity in HSE06", "program": "dft", "known_error": "In our tests of r²SCAN on 200 measured infrared and Raman lines of 41 crystals, half of the frequencies were within 1.6% and nine in ten within 7%, soft ones worst, but no intensity was compared with a measurement; none of those tests was on a magnet."}, "notes": ["In our tests HSE06's electronic permittivity was 5% below the measured one in MnO, and 7 to 25% below PBEsol+U's in four oxides.", "By symmetry, the optical modes are 5Ag + 2B1g + 4B2g + 4B3g, seen in Raman spectra alone; 8B1u + 6B2u + 6B3u, seen in infrared spectra alone; and 4Au, seen in neither.", "Only a few kinds of bond are examined in naming a mode's motion, so it may also stretch others.", "The magnetic order has less symmetry than the atoms, and the modes are averaged over its domains, so any splitting that it causes is left out.", "The lines are at their harmonic, transverse frequencies. Stability away from Γ wasn't calculated. Intensities are areas, averaged over directions and for a mole of the formula as it's written. A relative one has the largest as 100, and is null where symmetry forbids the line. Brackets give the direction of the field that is absorbed. Only the main shares of the kinetic energy are given.", "The remaining notes are on the crystal's structure and ground state.", "In our tests on oxides, the gap in r²SCAN with a U missed measured ones by 0.5 eV on average, and was about as often too wide as too narrow.", "r²SCAN+U can choose the wrong magnetic order, or give one to a crystal that really has none."], "caution": "Some of these results are doubtful; see the notes after them.", "values": {"infrared_active_lines": 20, "strongest_line_cm-1": 516, "its_intensity_km_per_mol": 774, "total_intensity_km_per_mol": 4409, "highest_polar_longitudinal_frequency_cm-1": 653, "lines": [{"frequency_cm-1": 131, "symmetry": "B2u (∥ b)", "relative_intensity": 11, "raman_active": false, "kinetic_energy": "Rh 44%, Zn 34%, O 18%"}, {"frequency_cm-1": 132, "symmetry": "B3u (∥ a)", "relative_intensity": 0, "raman_active": false, "kinetic_energy": "Fe 50%, Zn 40%"}, {"frequency_cm-1": 147, "symmetry": "B3u (∥ a)", "relative_intensity": 6, "raman_active": false, "kinetic_energy": "Fe 72%, Rh 20%"}, {"frequency_cm-1": 148, "symmetry": "Au", "relative_intensity": null, "raman_active": false, "kinetic_energy": "Fe 83%"}, {"frequency_cm-1": 168, "symmetry": "B2u (∥ b)", "relative_intensity": 3, "raman_active": false, "kinetic_energy": "Rh 62%, Fe 20%, O 16%"}, {"frequency_cm-1": 170, "symmetry": "Ag", "relative_intensity": null, "raman_active": true, "kinetic_energy": "Zn 95%"}, {"frequency_cm-1": 171, "symmetry": "B2g", "relative_intensity": null, "raman_active": true, "kinetic_energy": "Zn 96%"}, {"frequency_cm-1": 173, "symmetry": "B1u (∥ c)", "relative_intensity": 7, "raman_active": false, "kinetic_energy": "Zn 63%, Rh 19%"}, {"frequency_cm-1": 180, "symmetry": "B3g", "relative_intensity": null, "raman_active": true, "kinetic_energy": "Zn 92%"}, {"frequency_cm-1": 217, "symmetry": "Au", "relative_intensity": null, "raman_active": false, "kinetic_energy": "Rh 74%"}, {"frequency_cm-1": 224, "symmetry": "B1u (∥ c)", "relative_intensity": 28, "raman_active": false, "kinetic_energy": "Fe 66%, Rh 30%"}, {"frequency_cm-1": 251, "symmetry": "B3u (∥ a)", "relative_intensity": 35, "raman_active": false, "kinetic_energy": "Zn 37%, Fe 37%, Rh 20%"}, {"frequency_cm-1": 282, "symmetry": "B2u (∥ b)", "relative_intensity": 1, "raman_active": false, "kinetic_energy": "Fe 47%, Zn 39%"}, {"frequency_cm-1": 321, "symmetry": "B1u (∥ c)", "relative_intensity": 6, "raman_active": false, "kinetic_energy": "Rh 42%, Fe 37%"}, {"frequency_cm-1": 327, "symmetry": "B1g", "relative_intensity": null, "raman_active": true, "kinetic_energy": "O 100%", "motion": "stretches Fe–O"}, {"frequency_cm-1": 335, "symmetry": "B1u (∥ c)", "relative_intensity": 23, "raman_active": false, "kinetic_energy": "Fe 57%, Rh 34%"}, {"frequency_cm-1": 371, "symmetry": "B2g", "relative_intensity": null, "raman_active": true, "kinetic_energy": "O 99%", "motion": "stretches Fe–O"}, {"frequency_cm-1": 373, "symmetry": "B3u (∥ a)", "relative_intensity": 83, "raman_active": false, "kinetic_energy": "O 83%", "motion": "stretches Fe–O"}, {"frequency_cm-1": 399, "symmetry": "Ag", "relative_intensity": null, "raman_active": true, "kinetic_energy": "O 98%", "motion": "stretches Fe–O"}, {"frequency_cm-1": 425, "symmetry": "B3g", "relative_intensity": null, "raman_active": true, "kinetic_energy": "O 96%", "motion": "stretches Fe–O"}, {"frequency_cm-1": 436, "symmetry": "B2u (∥ b)", "relative_intensity": 41, "raman_active": false, "kinetic_energy": "O 79%, Rh 17%"}, {"frequency_cm-1": 450, "symmetry": "B3u (∥ a)", "relative_intensity": 52, "raman_active": false, "kinetic_energy": "O 85%", "motion": "stretches Fe–O"}, {"frequency_cm-1": 454, "symmetry": "Au", "relative_intensity": null, "raman_active": false, "kinetic_energy": "O 84%", "motion": "stretches Fe–O"}, {"frequency_cm-1": 468, "symmetry": "Au", "relative_intensity": null, "raman_active": false, "kinetic_energy": "O 95%", "motion": "stretches Fe–O"}, {"frequency_cm-1": 469, "symmetry": "B1u (∥ c)", "relative_intensity": 10, "raman_active": false, "kinetic_energy": "O 96%", "motion": "stretches Fe–O"}, {"frequency_cm-1": 483, "symmetry": "B1u (∥ c)", "relative_intensity": 76, "raman_active": false, "kinetic_energy": "O 72%, Rh 27%"}, {"frequency_cm-1": 496, "symmetry": "B1g", "relative_intensity": null, "raman_active": true, "kinetic_energy": "O 100%"}, {"frequency_cm-1": 497, "symmetry": "B2g", "relative_intensity": null, "raman_active": true, "kinetic_energy": "O 99%"}, {"frequency_cm-1": 502, "symmetry": "Ag", "relative_intensity": null, "raman_active": true, "kinetic_energy": "O 98%"}, {"frequency_cm-1": 505, "symmetry": "B3g", "relative_intensity": null, "raman_active": true, "kinetic_energy": "O 97%"}, {"frequency_cm-1": 516, "symmetry": "B2u (∥ b)", "relative_intensity": 100, "raman_active": false, "kinetic_energy": "O 77%, Rh 23%"}, {"frequency_cm-1": 555, "symmetry": "B2g", "relative_intensity": null, "raman_active": true, "kinetic_energy": "O 98%", "motion": "stretches Zn–O and Fe–O"}, {"frequency_cm-1": 561, "symmetry": "B2u (∥ b)", "relative_intensity": 24, "raman_active": false, "kinetic_energy": "O 82%", "motion": "stretches Zn–O and Fe–O"}, {"frequency_cm-1": 571, "symmetry": "Ag", "relative_intensity": null, "raman_active": true, "kinetic_energy": "O 99%", "motion": "stretches Zn–O"}, {"frequency_cm-1": 571, "symmetry": "B3g", "relative_intensity": null, "raman_active": true, "kinetic_energy": "O 99%"}, {"frequency_cm-1": 573, "symmetry": "B3u (∥ a)", "relative_intensity": 28, "raman_active": false, "kinetic_energy": "O 86%", "motion": "stretches Zn–O and Fe–O"}, {"frequency_cm-1": 579, "symmetry": "B1u (∥ c)", "relative_intensity": 34, "raman_active": false, "kinetic_energy": "O 86%", "motion": "stretches Zn–O"}, {"frequency_cm-1": 626, "symmetry": "B1u (∥ c)", "relative_intensity": 0, "raman_active": false, "kinetic_energy": "O 93%", "motion": "stretches Zn–O and Fe–O"}, {"frequency_cm-1": 642, "symmetry": "Ag", "relative_intensity": null, "raman_active": true, "kinetic_energy": "O 100%", "motion": "stretches Zn–O"}]}, "structure": {"cell": {"a": 5.958, "b": 6.068, "c": 8.411}, "sites": [["Zn", "4e", 0, 0.25, 0.6312], ["Fe", "4c", 0.25, 0.25, 0.25], ["Rh", "4a", 0, 0, 0], ["O", "8h", 0, 0.0227, 0.2439], ["O", "8i", 0.2309, 0.25, 0.0084]], "relaxed_in": "r²SCAN+U (U = 2.5 eV on Fe)", "starting_structure": "a calculated one, made by putting other elements into a structure from the Materials Project or the Crystallography Open Database and relaxing it with the learned potential PET-OMat"}, "ground_state": {"method": "r²SCAN+U", "program": "dft", "energy_above_hull_meV_per_atom": 0, "magnetic_order": "antiferromagnetic"}, "notes_on_the_results": {"notes": ["The second strongest line, at 373 cm⁻¹, is 83% as strong as the strongest, so a small error could make them change places.", "The Born charges, as means over directions and each element's atoms, are 2.38 for Zn, 3.86 for Fe, 1.99 for Rh and −2.06 for O. A line's dipole needn't follow from the mean Born charges, since their principal values run from 2.58 to 5.77 for Fe, from 1.41 to 2.94 for Rh and from −2.37 to −1.58 for O."]}, "run_times": {"this_property": ["r²SCAN+U finite-difference Γ-point phonons with their ground state (28 atoms, 72 k-points, spin-polarised): 20 min on 16 vCPUs (AMD EPYC).", "r²SCAN+U single point with Berry-phase polarisation, 26 runs (28 atoms, 196 k-points, spin-polarised): 36 s to 2.0 min each on 16 vCPUs (AMD EPYC), summing to 38 min.", "HSE06 single point (28 atoms, 30 k-points, spin-polarised): 69 s on 16 vCPUs (AMD EPYC).", "HSE06 DFPT permittivity and Born charges with their ground state (28 atoms, 30 k-points, further k-points of its own for the field's response, spin-polarised): 15 min on 32 vCPUs (AMD EPYC).", "Together these used 24 vCPU-hours."]}}